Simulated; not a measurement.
{"formula": "Cs2O2", "space_group": "Immm", "property": "point defect", "of": {"defect": "F on O's site"}, "method": {"name": "r²SCAN+rVV10 supercell at one k-point, searched from several starting structures in PBEsol, corrected for its size, and set against HSE06's band edges", "program": "VASP 6.6.1, with our DFT code for the band edges and the permittivity, and pydefect 0.10.1 for the correction"}, "notes": ["Charges from +1 to −1 were calculated, in a supercell of 48 atoms whose images lie 9.8 Å apart. There, at one mean-value k-point, away from Γ, VASP relaxed nine defect structures with PBEsol, and then, with r²SCAN+rVV10, the best at each charge that the defect held. A relaxation stops, often at its first step in the second functional, once it is predicted to gain under 4 meV more in the first or 8 meV in the second, and that gain is counted. One that runs out of steps may have up to 50 meV left. The size correction (after Kumagai and Oba) uses a static permittivity of 6.7 to 7.4 by axis.", "The remaining notes are on the crystal's structure and ground state.", "The gap in r²SCAN+rVV10 is typically 20 to 30% too narrow, by our tests."], "caution": "Some of these results are doubtful; see the notes after them.", "structure": {"cell": {"a": 4.258, "b": 6.384, "c": 7.483}, "sites": [["Cs", "4i", 0, 0, 0.2517], ["O", "4g", 0, 0.383, 0]], "relaxed_in": "r²SCAN+rVV10", "starting_structure": "a measured one from the Crystallography Open Database"}, "values": {"host_band_gap_eV": 3.22, "stable_charges": [0, -1], "further_charges_may_be_stable": true, "transition_levels": [{"charges": "0/-1", "above_valence_band_eV": 1.1, "below_conduction_band_eV": 2.12}], "formation_energy_with_fermi_level_at_valence_band_top_eV": {"0": 1.13, "-1": 2.23}, "formation_energy_with_fermi_level_in_mid_gap_eV": 0.62, "growth_for_these_energies": {"favours_the_defect": "most", "chemical_potentials_from_elements_at_0_K_eV": {"F": -4.7, "O": -1.31}, "in_equilibrium_with": ["solid CsF from the Materials Project"]}, "unpaired_electrons": {"0": 1, "-1": 0}, "capture_of_a_carrier": {"charge_before": 0, "captures": "electron", "zero_phonon_line_eV": 2.12, "relaxation_energy_eV": 0.85, "mean_phonon_energy_meV": 30, "huang_rhys_factor": 28.5, "classical_barrier_to_nonradiative_capture_eV": 0.47, "emission_peak_if_radiative_eV": 1.27, "emission_width_at_300_K_eV": 0.52}}, "ground_state": {"method": "r²SCAN+rVV10", "program": "our DFT code", "energy_above_hull_meV_per_atom": 0, "magnetic_order": "none"}, "notes_on_the_results": {"notes": ["Aligned by the mean electrostatic potential, HSE06's valence-band top lies 0.76 eV below r²SCAN+rVV10's, and its conduction-band bottom 0.39 eV above r²SCAN+rVV10's, whose gap is 2.08 eV with the supercell's settings. Unless it is said below, a deep level stays put while those edges move, so its depth changes by that edge's shift.", "At a charge of 0, with one unpaired electron and 86% of the atoms' spin on one O, it has 1 O at 2.54 Å and 6 Cs at 2.82 to 3.04 Å, where O had 1 O at 1.49 Å and 4 Cs at 2.92 Å, and lies 0.5 Å off the site. At a charge of −1, it has 6 Cs at 2.71 to 3.10 Å and 1 O at 2.92 Å, where O had 1 O at 1.49 Å and 4 Cs at 2.92 Å, and lies 0.8 Å off the site.", "At a charge of 0 the defect can capture an electron from the conduction-band bottom, which frees 2.12 eV. The atoms then move, by 4.9 amu^½ Å in mass-weighted distance, and give 0.85 eV to phonons, so the emission peaks at 1.27 eV. Of that relaxation, 0.32 eV is the correction for the cell's size, mostly for the ions' polarisation beyond it. The motion and its forces are only those within the cell. By the forces that set off that motion, the phonons' mean energy is 30 meV, and so the Huang–Rhys factor is 29. That makes the band 0.37 eV wide at half its height in the cold, and 0.52 eV at 300 K. The two states' parabolas cross 0.47 eV up, which is the classical barrier to capture without light. Any error in HSE06's gap passes into these energies. Stiff modes rule the phonons' mean energy, so the Huang–Rhys factor is a lower bound. The electron is taken from its band's edge, though by this method it first traps itself in this crystal, by perhaps 1.21 eV, which would lower the zero-phonon line by as much. In our tests in GaN, this method's emission peaks were 0.15 to 0.9 eV too low.", "By a count of its electrons it could be a donor, but no run at a positive charge gave a state that is counted. r²SCAN's valence band lies above HSE06's, and may cover a donor level. So any level near that band may be wrong, and a positive charge may be stable.", "F₂ and O₂ are taken as no richer than at 1000 K and 1 bar, and all else is at 0 K. With the Fermi level less than 0.99 eV below the conduction-band bottom its energy is below zero, so it would form until it had pushed the Fermi level back. The supercell's shape and volume were held, and the strain around this F reaches its images, so the formation energies may be too high or too low.", "Only the nearest neighbours are listed, so longer bonds may be left out. HSE06 often makes so wide a gap too narrow, by a few tenths of an eV or, in the widest, by over 2 eV, so levels may lie further from one edge or both than is given, and one just inside the true gap may be missed. The edges' error also passes into the formation energies of charged states, and of those with a shallow or localised carrier."], "on_the_method": {"known_error": "Twenty donors' levels were 0.15 eV from measured ones on average, but the seven deeper than 0.1 eV were 0.4 off and the worst 1.4; formation energies were 0.5 eV off for Schottky and Frenkel pairs, nearly all in halides, and a like calculation of neutral oxygen vacancies was 0.8 eV off."}}, "run_times": {"this_property": ["Our DFT code, r²SCAN single point, 2 runs (4 atoms): 4 s (96 k-points) and 6 s (360 k-points) on 4 vCPUs (AMD EPYC).", "Our DFT code, r²SCAN single point with band energies, 3 runs (4 atoms, 96 k-points): from 4 s (bands at 15 k-points) to 7 s (bands at 126 k-points) on 4 vCPUs (AMD EPYC), summing to 15 s.", "Our DFT code, HSE06 single point with band energies (4 atoms, 108 k-points, bands at 2 k-points): 27 s on 16 vCPUs (Intel Xeon).", "Our DFT code, r²SCAN single point with band energies (4 atoms, 192 k-points, bands at 4 k-points): 3 s on 4 vCPUs (AMD EPYC 9R45).", "Our DFT code, r²SCAN DFPT Γ-point phonons, permittivity and Born charges with their ground state (4 atoms, 160 k-points, further k-points of its own for the field's response): 28 s on 4 vCPUs (Intel Xeon 6975P-C).", "pydefect, finite-size charge corrections, 10 runs: 2 to 3 s each on 4 vCPUs (AMD EPYC), summing to 23 s.", "Its runs, timed or not, include those on the perfect crystal, and any on an element, but not those behind its hull of competing phases."]}}